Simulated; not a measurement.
{"formula": "YMg2Cr3S8", "space_group": "R-3m", "property": "relaxed structure and formation energy", "method": {"name": "r²SCAN", "program": "dft", "known_error": "On compounds other than oxides and halides in our tests, it missed measured formation enthalpies by 0.06 eV per atom and volumes by 1.6% on average. Its competing phases and elements may have used any of our builds. Put on one zero, their energies agreed within 0.13 meV per atom in nine of ten, but about one magnetic run in fifty ended in another state."}, "notes": ["A learned potential took the relaxation's first steps, and DFT finished it. No distortion of lower symmetry was looked for, except any that an order of spins or orbitals brings, so the crystal may be unstable against one.", "The hull is built from a list of measured and predicted phases of these elements, in the same method. Most of those were relaxed by a learned potential and then loosely by DFT, which in a few left the potential's cell as it was.", "In our tests the cohesive energies of 22 transition metals missed by 0.4 eV per atom on average, and a compound carries its elements' errors in proportion.", "A label such as S1 counts that element's sites, in the structure's order.", "Our list of phases has no other structure of this formula, so none was compared.", "The relaxed crystal is itself among the listed phases, one from the Materials Project.", "Its gap is called direct or indirect in the zone of the magnetic cell, which is twice as large as the crystal's primitive cell and folds its bands.", "r²SCAN can choose the wrong magnetic order, or give one to a crystal that really has none."], "caution": "Some of these results are doubtful; see the notes after them.", "values": {"formation_energy_eV_per_atom": -1.433, "energy_above_hull_meV_per_atom": 53, "cohesive_energy_eV_per_atom": 4.41, "band_gap_eV": 1.74, "gap_is_direct": false, "least_direct_gap_eV": 1.79, "density_g_per_cm3": 3.23, "volume_Å3_per_atom": 20.22, "magnetic_order": "antiferromagnetic", "kind_of_order_is_decided_in_this_method": true, "net_moment_μB_per_formula_unit": 0.0, "dimensions_of_bonding": 3, "is_polar": false, "nearest_neighbours_Å": {"Mg–S": 2.42, "Cr–S": 2.44, "Y–S": 2.67}, "neighbours": {"Y": "6 S at 2.67 Å [YS₆ octahedron, angles 81 to 99°]", "Mg": "4 S (3 at 2.42 and 1 at 2.53 Å) [MgS₄ tetrahedron, angles 105 to 114°]", "Cr": "6 S (4 at 2.44 and 2 at 2.48 Å) [CrS₆ octahedron, angles 84 to 96°]", "S1": "3 Cr at 2.48 Å and 1 Mg at 2.53 Å", "S2": "1 Mg at 2.42 Å, 2 Cr at 2.44 Å and 1 Y at 2.67 Å"}, "shortest_distances_of_other_pairs_Å": {"Cr–Cr": 3.66, "Y–Cr": 3.71}, "lowest_mixture_of_other_formulas": [{"formula": "MgCr2S4", "space_group": "Fd-3m", "share_of_atoms": 0.75, "formation_energy_eV_per_atom": -1.248, "structure_is_from": "the Materials Project"}, {"formula": "Y2S3", "space_group": "Ia-3", "share_of_atoms": 0.179, "formation_energy_eV_per_atom": -2.408, "structure_is_by_analogy": true}, {"formula": "MgS", "space_group": "Fm-3m", "share_of_atoms": 0.071, "formation_energy_eV_per_atom": -1.677, "structure_is_from": "the Materials Project"}], "energy_above_that_mixture_meV_per_atom": 53}, "structure": {"cell": {"a": 7.322, "c": 18.297}, "sites": [["Y", "3a", 0, 0, 0], ["Mg", "6c", 0, 0, 0.3755], ["Cr", "9d", 0.5, 0, 0.5], ["S", "6c", 0, 0, 0.2374], ["S", "18h", 0.1587, 0.8413, 0.0961]], "relaxed_in": "r²SCAN", "before_relaxation": {"source": "a calculated one from the Materials Project", "space_group": "R-3m", "cell": {"a": 7.356, "c": 18.25}, "sites": [["Y", "3a", 0, 0, 0], ["Mg", "6c", 0, 0, 0.3752], ["Cr", "9d", 0.5, 0, 0.5], ["S", "6c", 0, 0, 0.236], ["S", "18h", 0.1587, 0.8413, 0.0966]]}}, "notes_on_the_results": {"notes": ["Through its 6 S, Y shares edges with 6 Cr, and corners with 6 Mg. Through its 4 S, Mg shares corners with 3 Y and 9 Cr. Through its 6 S, Cr shares edges with 2 Y and 4 Cr, and corners with 6 Mg.", "The formation energy is relative to hcp Y (ferromagnetic in r²SCAN, unlike the real metal; the moments lower that metal by about 40 meV per Y atom), hcp Mg, antiferromagnetic bcc Cr and orthorhombic S₈.", "The Y₂S₃ in the mixture lies 9 meV per atom below a measured form, which is in space group P2_1/m (COD 4030479).", "Without a U, the gap in r²SCAN of a compound with moments on an open d shell can be several times too narrow."]}, "run_times": {"relaxation_and_ground_state": ["The learned potential PET-OMat, first guess at the structure, which DFT may not use (14 atoms): 7 s on 4 vCPUs (AMD EPYC).", "r²SCAN single point, 8 runs: from 8 s (14 atoms, 50 k-points, light settings) to 19 s (14 atoms, 150 k-points, spin-polarised) on 4 vCPUs (AMD EPYC), summing to 1.9 min.", "r²SCAN single point, 5 runs (28 atoms, spin-polarised): from 9 s (25 k-points, light settings) to 19 s (32 k-points, light settings) on 16 vCPUs (AMD EPYC), summing to 75 s.", "r²SCAN relaxation (14 atoms, 50 k-points, spin-polarised, 5 steps): 11 s on 16 vCPUs (AMD EPYC).", "r²SCAN single point with band energies, 3 runs (28 atoms, 75 k-points, spin-polarised): from 18 s (bands at 11 k-points) to 29 s (bands at 33 k-points) on 16 vCPUs (AMD EPYC), summing to 76 s.", "Together these used 51 vCPU-minutes."]}}